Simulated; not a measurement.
{"formula": "AgMnS2", "space_group": "P-1", "property": "magnetic ordering temperature, exchange couplings and magnons", "method": {"name": "r²SCAN linear response, with a classical Monte Carlo", "program": "The DFT code and UppASD 6.0.2"}, "notes": ["The spins are turned slightly, with all the electrons free to relax, and the energy is mapped on E = −Σ J e·e over pairs of unit vectors, so a positive J favours parallel spins.", "The magnons are from linear spin-wave theory without anisotropy.", "The Curie–Weiss temperature is much rougher than an ordering temperature, and can have the wrong sign where couplings compete.", "A coupling's neighbours are the number of such pairs that an atom of its first site has, on average.", "With the same couplings, quantum spins S would have mean-field and Curie–Weiss temperatures (S + 1)/S times as large as these classical ones.", "The remaining notes are on the crystal's structure and ground state.", "The crystal's structure is within 0.1 Å of space group C2/m.", "r²SCAN can choose the wrong magnetic order, or give one to a crystal that really has none."], "caution": "Some of these results are doubtful; see the notes after them.", "values": {"neel_temperature_K": 104, "mean_field_temperature_K": 145, "curie_weiss_temperature_K": -93, "model_keeps_the_order": true, "magnon_bandwidth_meV": 30, "fastest_magnon_speed_km_per_s": 13, "slowest_magnon_speed_km_per_s": 5.3, "mean_spins_with_what_they_induce_μB": {"Mn": 3.93}, "chief_couplings": [{"pair": "Mn–Mn", "distance_Å": 3.41, "neighbours": 2, "spins": "opposed", "J_meV": -6.7}, {"pair": "Mn–Mn", "distance_Å": 3.77, "neighbours": 4, "spins": "half opposed", "J_meV": -6.39}, {"pair": "Mn–Mn", "distance_Å": 6.13, "neighbours": 4, "spins": "half opposed", "J_meV": 1.08}, {"pair": "Mn–Mn", "distance_Å": 6.72, "neighbours": 2, "spins": "opposed", "J_meV": -2.23}, {"pair": "Mn–Mn", "distance_Å": 7.41, "neighbours": 2, "spins": "parallel", "J_meV": 1.07}, {"pair": "Mn–Mn", "distance_Å": 7.54, "neighbours": 4, "spins": "parallel", "J_meV": 3.35}]}, "structure": {"cell": {"a": 3.414, "b": 3.767, "c": 6.61, "alpha": 98.46, "beta": 90.56, "gamma": 116.89}, "sites": [["Ag", "1a", 0, 0, 0], ["Mn", "1f", 0.5, 0, 0.5], ["S", "2i", 0.1759, 0.3473, 0.7056]], "relaxed_in": "r²SCAN", "starting_structure": "a calculated one from the Alexandria database"}, "ground_state": {"method": "r²SCAN", "program": "dft", "energy_above_hull_meV_per_atom": 2, "magnetic_order": "antiferromagnetic"}, "notes_on_the_results": {"notes": ["In this calculation it is an insulator, with a gap of 0.47 eV. That is judged on a k-mesh, between whose points so narrow a gap may close.", "All of one atom's couplings add up to: Mn +37.5 meV. In such a sum each counts as positive where it favours this order. The model fades them out between 7 and 14 Å, and each sum is of the faded ones, though the chief couplings are given whole. In the model, parallel spins lie 31 meV per spin above this order, with the structure held.", "In the model this order is stable against every small turn, so no spiral, canting or other order lies lower.", "Couplings that oppose this order cancel 32% of those that favour it. The Monte Carlo's figure is sensitive to errors in that share.", "The response is on a k-mesh of 200 points, with a smearing of 0.05 eV.", "For Cr, Mn, Fe and Ni, r²SCAN's couplings are usually too strong (judging by Alaei et al., arXiv:2504.15764). Classical spins order too low, which partly hides that in the temperature.", "The remaining notes are on the crystal's structure and ground state.", "The crystal's relaxation began in space group C2/m with 4 atoms in the primitive cell, and didn't keep that symmetry.", "Calculated moments can open a gap as narrow as this crystal's in one that is really a metal, as r²SCAN's do in TaSe₂, though a real gap may also be wider."]}, "run_times": {"this_property": ["r²SCAN single point (8 atoms, 112 k-points, spin-polarised, light settings): 15 s on 4 vCPUs (Intel Xeon).", "r²SCAN single point with exchange couplings (8 atoms, 200 k-points, spin-polarised): 75 s on 16 vCPUs (Intel Xeon).", "UppASD, classical Heisenberg Monte Carlo temperature scan with the model's ground state and spin waves (2 spins and 156 couplings per cell, supercells of some thousands of spins): 97 s on 2 vCPUs (AMD EPYC).", "Together these used 24 vCPU-minutes."]}}